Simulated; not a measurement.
{"formula": "C18H28N4O2S2Si", "space_group": "P-1", "property": "refractive index and optical absorption", "method": {"name": "r²SCAN+rVV10 by independent particles, moved to HSE06's gap, without excitons, local fields, phonons or spin–orbit coupling", "program": "dft", "known_error": "In our tests on three crystals of molecules or rare-gas atoms the refractive index was 6 to 9% too high, partly because their relaxed cells are denser than the measured ones."}, "notes": ["Local fields, which are strong in a molecule or a molecular ion, would lower the index most along its bonds, and can halve the birefringence, though they hardly changed a carbonate's.", "The onsets rest on HSE06's gap, which is too narrow in such crystals, and leave out excitons, which lower a real edge and so take back much of that error, or reverse it. In our two tests, that gap lay 0.3 and 0.4 eV above the measured edge of absorption.", "Coordinates of k are in the reciprocal axes of the conventional cell.", "The remaining notes are on the crystal's structure and ground state.", "In a crystal of molecules, the gap in r²SCAN+rVV10 was typically 35 to 45% narrower than by G₀W₀ in our tests."], "structure": {"cell": {"a": 6.852, "b": 8.578, "c": 9.112, "alpha": 75.25, "beta": 86.02, "gamma": 81.94}, "sites": [["N", "2i", 0.1375, 0.8166, 0.1194], ["N", "2i", 0.1278, 0.9499, 0.8214], ["H", "2i", -0.0135, 0.5872, 0.8401], ["H", "2i", -0.0048, 0.1587, 0.5637], ["H", "2i", 0.1916, 0.655, 0.6385], ["H", "2i", 0.1973, 0.1825, 0.7623], ["H", "2i", 0.1886, 0.0374, 0.4912], ["H", "2i", 0.2164, 0.2375, 0.494], ["H", "2i", 0.3296, 0.4505, 0.0397], ["H", "2i", 0.3153, 0.8295, 0.5889], ["H", "2i", 0.3518, 0.3781, 0.8714], ["H", "2i", 0.3886, 0.6702, 0.7455], ["H", "2i", 0.4834, 0.2664, 0.03], ["H", "2i", 0.476, 0.8552, 0.3448], ["H", "2i", 0.5056, 0.0175, 0.839], ["H", "2i", 0.4806, 0.0658, 0.3209], ["Si", "1a", 0, 0, 0], ["C", "2i", 0.0183, 0.2968, 0.1327], ["C", "2i", 0.1216, 0.8075, 0.7927], ["C", "2i", 0.1772, 0.2465, 0.0493], ["C", "2i", 0.1549, 0.128, 0.5571], ["C", "2i", 0.205, 0.7057, 0.215], ["C", "2i", 0.2354, 0.0764, 0.7167], ["C", "2i", 0.2603, 0.7397, 0.6831], ["C", "2i", 0.3441, 0.3425, 0.9958], ["C", "2i", 0.4591, 0.0387, 0.7228], ["O", "2i", 0.1954, 0.1071, 0.0127], ["S", "2i", 0.2981, 0.5556, 0.3445]], "relaxed_in": "r²SCAN+rVV10", "starting_structure": "a measured one from the Crystallography Open Database"}, "values": {"refractive_index_at_long_wavelengths": 1.74, "electronic_permittivity": 3.02, "refractive_index_at_589_nm": 1.78, "refractive_index_at_589_nm_by_polarisation": {"at 33° from c": 1.66, "at 25° from a": 1.79, "at 42° from b": 1.89}, "birefringence_at_long_wavelengths": 0.201, "birefringence_at_589_nm": 0.233, "abbe_number": 21, "onset_of_direct_absorption_at_1_per_μm_eV": 4.01, "onset_above_band_gap_eV": 0.07, "onset_of_direct_absorption_at_10_per_μm_eV": 4.05, "direct_absorption_at_589_nm_per_μm": 0, "efficiency_of_an_ideal_solar_cell_0.5_μm_thick_by_direct_absorption_percent": 0.0}, "ground_state": {"method": "r²SCAN+rVV10", "program": "dft", "energy_above_hull_meV_per_atom": 172, "magnetic_order": "none"}, "notes_on_the_results": {"notes": ["Every transition is moved up by 0.81 eV, which makes the least direct gap 4.01 eV, as in HSE06. The band gap in HSE06 is 3.94 eV, and without phonons nothing is absorbed between the two.", "The transition across r²SCAN+rVV10's least direct gap, at a point near k = (0.5, 0.2, −0.29), is weak: its Kane energy 2|p|²/m is 0.09 eV, as a mean over polarisations. The first transition at that point whose mean Kane energy is 1 eV or more lies 1.88 eV higher. But absorption is strong just above that gap, so the transition across the least direct gap doesn't describe the edge.", "Some polarisation reaches 1 per μm at 4.01 eV, and at 4.38 eV all of them do, a spread of 0.37 eV. The first polarisation lies at 34° from a and the last at 23° from c, 87° apart.", "Up to 11 eV, the mean ε₂, smoothed by 0.1 eV, has peaks of 2.3 at 4.2 eV, 5.4 at 6.4 eV and 1.4 at 7.7 eV.", "The remaining notes are on the crystal's structure and ground state.", "Its volume ends 6% smaller than in the measured structure from which it began. The calculation leaves out thermal and zero-point expansion."]}, "run_times": {"this_property": ["HSE06 single point with band energies (55 atoms, 12 k-points, bands at 10 k-points): 29 s on 16 vCPUs (AMD EPYC).", "r²SCAN+rVV10 single point with independent-particle optics (55 atoms, 36 k-points, 202 bands, k·p interpolation between the k-points): 28 s on 16 vCPUs (AMD EPYC).", "r²SCAN+rVV10 single point with independent-particle optics (55 atoms, 36 k-points, 1 k-point for the optics, 76 empty bands): 26 s on 16 vCPUs (AMD EPYC).", "Together these used 22 vCPU-minutes."]}}